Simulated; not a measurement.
{"molecule": "NbF5(NHMe2)", "what": "The cross section and rate for the ionisation of (dimethylamine)pentafluoroniobium by electrons, with its polarisability, in the gas", "formula": "C2H7F5NNb", "ligands": {"NHMe2": "dimethylamine"}, "about": "Each species is calculated as one molecule in vacuum, in its lowest form found. Molecules are chosen to fill series, and some have never been made.", "series": ["The ions of NbF5L (L neutral), in the gas"], "method": {"structure": "The lowest form found of the neutral, a singlet, from starts that the learned potential OrbMol-v2 proposed. It was relaxed in ωB97X-D3(BJ), in PySCF.", "cross_section": "The binary-encounter-Bethe (BEB) model of Kim and Rudd (Phys. Rev. A 50, 3954), a formula with no fitted constant, on the binding and kinetic energies of Hartree–Fock orbitals from PySCF 2.15.1. Those are in def2-TZVP. The level with the largest share (99%) of the orbital that ωB97X-D3(BJ)'s ion lacks is moved to ωB97M-V's vertical ionisation energy, as is any that lies above that, and the others keep Hartree–Fock's energies, which are often too deep. The rates depend strongly on those levels, so they're rougher than the peak. It's the total over all the ions that a collision gives, but leaves out excitation followed by autoionisation. Orbitals of like energies are listed together. Atoms beyond Ne have that basis uncontracted, and SBKJC core potentials, after Huo and Kim (Chem. Phys. Lett. 319, 576). Ionisation from those cores is left out.", "on_G₀W₀'s_levels": "The same sum, on ωB97X-D3(BJ)'s orbitals in that basis, with their binding energies from PySCF's G₀W₀ (density-fitted, by analytic continuation), and with no level moved. Each estimates a band of the photoelectron spectrum, without spin–orbit coupling, though beyond about 20 eV a real band often breaks up into satellites. Levels that DFT puts deeper than 40 eV only keep DFT's energies, and are marked so. A level's make-up is Löwdin's, in the free atoms' orbitals.", "dipole_and_polarisability": "ωB97M-V without its VV10 term, in PySCF, with all electrons in x2c-TZVPPall and diffuse functions. The polarisability is the electronic part alone, from the dipole in small static fields."}, "checks_against_measurements": ["On 1 measured peak cross section of a transition metal's compound, BEB on Hartree–Fock's levels is off by 0.30 Å² (2.0%), but that is too few to judge. BEB on G₀W₀'s levels is off by 9.7%.", "The rates, and the cross sections away from the peak, aren't checked.", "On 23 measured first photoelectron bands of transition metals' compounds (mostly closed shells), G₀W₀ is off by a mean of 0.25 eV (2.6%) and at most 0.7 eV, which passes the limit of 5% that was set beforehand. Their deeper levels aren't checked.", "On 16 measured polarisabilities (of hydrides, halides, three metallocenes and OsO4), ωB97M-V is off by a mean of 0.31 Å³ (3.6%), which passes the limit of 6% that was set beforehand, as do its trends. It had no case like this one, so this counts as unchecked."], "vertical_ionisation_energy_eV": {"ωB97M-V": 11.61, "PBE0-D3(BJ)": 11.38, "r²SCAN-D4": 11.09, "B2GP-PLYP-D3(BJ)": 11.62}, "Hartree–Fock_orbitals_[binding_eV,kinetic_eV,electrons]": [[13.3, 43.9, 2, "moved to the ionisation energy"], [15.2, 34.2, 4], [15.8, 33.7, 2], [16.6, 89.3, 2], [17.1, 72.2, 4], [17.2, 82.5, 8], [17.6, 72.0, 2], [17.7, 81.8, 2], [17.9, 64.9, 2], [18.7, 68.7, 4], [19.2, 69.0, 6], [20.0, 54.2, 4], [20.2, 77.9, 2], [24.9, 37.9, 2], [27.1, 37.3, 2], [34.7, 47.6, 2], [41.3, 106.7, 4], [42.6, 104.7, 6], [51.9, 48.4, 6], [81.0, 31.4, 2], [307.2, 435.9, 4], [425.6, 601.9, 2], [715.4, 1013.4, 10]], "BEB_cross_section_Å²": {"12 eV": 0.0286, "15 eV": 0.263, "20 eV": 1.87, "30 eV": 6.58, "50 eV": 11.7, "70 eV": 13.7, "100 eV": 14.6, "200 eV": 13.1, "500 eV": 8.5, "1000 eV": 5.37}, "its_peak": {"eV": 106, "Å²": 14.6}, "BEB_rate_coefficient_for_Maxwellian_electrons_m³_per_s": {"kT = 2 eV": {"value": 5.4e-17, "with_the_methods'_highest_and_lowest_ionisation_energies": [5.4e-17, 6.7e-17]}, "kT = 3 eV": {"value": 7.3e-16, "with_the_methods'_highest_and_lowest_ionisation_energies": [7.3e-16, 8.2e-16]}, "kT = 5 eV": {"value": 7.8e-15, "with_the_methods'_highest_and_lowest_ionisation_energies": [7.8e-15, 8.2e-15]}, "kT = 10 eV": {"value": 6.2e-14, "with_the_methods'_highest_and_lowest_ionisation_energies": [6.2e-14, 6.3e-14]}}, "on_G₀W₀'s_levels": {"G₀W₀_levels_[binding_eV,kinetic_eV,electrons,make-up]": [[12.0, 48.3, 2, "51% N 2p"], [14.0, 91.8, 2, "100% F 2p"], [14.3, 44.4, 4, "40% C 2p, 29% H 1s"], [14.4, 68.1, 2, "65% F 2p, 20% C 2p"], [14.6, 85.4, 8, "93% F 2p"], [15.0, 74.9, 4, "82% F 2p"], [15.1, 80.6, 2, "91% F 2p"], [15.3, 52.9, 2, "44% F 2p, 34% C 2p"], [16.0, 80.1, 2, "87% F 2p"], [16.1, 57.0, 2, "42% F 2p, 23% C 2p"], [16.3, 70.8, 2, "75% F 2p"], [16.7, 67.7, 4, "68% F 2p"], [16.8, 52.3, 2, "38% F 2p, 22% C 2p"], [17.3, 78.5, 2, "78% F 2p"], [17.5, 47.3, 2, "29% F 2p, 25% C 2p"], [18.3, 35.0, 2, "34% N 2p, 30% C 2p"], [22.4, 38.7, 2, "35% H 1s, 28% C 2s"], [24.2, 38.5, 2, "48% C 2s, 30% H 1s"], [30.0, 48.5, 2, "48% N 2s"], [35.2, 109.6, 4, "93% F 2s"], [36.1, 106.2, 6, "86% F 2s"], [45.6, 46.6, 6, "92% Nb 4p", "DFT's"], [70.6, 31.3, 2, "97% Nb 4s", "DFT's"], [281.1, 435.5, 4, "99% C 1s", "DFT's"], [394.2, 601.4, 2, "100% N 1s", "DFT's"], [673.6, 1012.9, 10, "100% F 1s", "DFT's"]], "BEB_cross_section_Å²": {"12 eV": 0.00025, "15 eV": 0.361, "20 eV": 3.39, "30 eV": 8.97, "50 eV": 14.7, "70 eV": 16.9, "100 eV": 17.7, "200 eV": 15.6, "500 eV": 9.94, "1000 eV": 6.24}, "its_peak": {"eV": 100, "Å²": 17.7}, "BEB_rate_coefficient_for_Maxwellian_electrons_m³_per_s": {"kT = 2 eV": 8.2e-17, "kT = 3 eV": 1.2e-15, "kT = 5 eV": 1.2e-14, "kT = 10 eV": 8.5e-14}, "agreement": "Its first level, at 12.00 eV, is 3% above ωB97M-V's vertical ionisation energy. Its peak is 21% above that on Hartree–Fock's levels, and its rate at kT = 3 eV is 60% above theirs."}, "in_ωB97M-V": {"dipole_moment_D": 5.01, "mean_polarisability_Å³": 11.4}, "atoms_in_ωB97X-D3(BJ)_Å": "Nb 0.000 0.000 0.000; F -0.111 -1.729 0.712; F -1.720 0.156 -0.657; F 0.645 1.688 -0.525; F -0.315 0.692 1.722; F 0.826 -0.737 -1.512; C 2.328 -0.994 2.011; N 2.144 -0.034 0.904; C 3.231 -0.129 -0.091; H 3.305 -0.844 2.500; H 1.523 -0.863 2.745; H 2.274 -2.015 1.612; H 2.169 0.903 1.301; H 3.081 0.632 -0.868; H 3.199 -1.120 -0.562; H 4.213 0.018 0.387", "run_times": ["ωB97X-D3(BJ) relaxations of a neutral species, with its vibrations, and its single points in four functionals and with spin–orbit coupling, and its ions at that structure, its Hartree–Fock orbitals and its dipole in small fields, in PySCF (16 atoms): 1,531 s on 8 vCPUs (AMD EPYC).", "ωB97X-D3(BJ) single points of a neutral and its cation, with the neutral's Hartree–Fock orbitals and G0W0 levels, in PySCF (16 atoms): 183 s on 8 vCPUs (AMD EPYC)."]}